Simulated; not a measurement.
{"subject": "Diffusion of F along the Σ5 (310)[001] symmetric tilt boundary of Au (fcc)", "series": ["Solutes and the host's own atoms diffusing along the Σ5 (310)[001] symmetric tilt boundary of Au (fcc), in which the moving element changes", "Diffusion of F along grain boundaries of Au (fcc), in which the boundary changes", "Diffusion of F along the Σ5 (310)[001] symmetric tilt boundary of metals, in which the host changes"], "method": "Plane-wave PAW r²SCAN, at a cutoff of 570 eV, with no spin–orbit coupling, zero-point energy, tunnelling or entropy. The periodic cell has 74 sites and one defect, 7.7 Å from its images. Its size is fixed, as are the atoms at its second boundary, 12.4 Å away. The perfect crystal's cell has 108 sites, and meshes that are about as dense. A learned potential proposed the defect's forms and the hops between them, some of several atoms at once, within about 4.5 Å of the boundary. An optimiser of ours then relaxed on r²SCAN's forces the forms that might be lowest, and the forms and saddles of the lowest routes, aiming at 0.03 eV/Å, on 6 k-points and with a Gaussian smearing of 0.25 eV. Those runs had no spin. It passed by those of the host's hops that the potential, corrected by the case's DFT results, put about 0.3 eV or more under their route's top. Hops in which atoms pass from site to site in a ring round the cell were left out. Each relaxed hop was traced from end to end, in steps that move no atom by more than about 1 Å, so a short one may have no points but its ends and its top. No frequencies were calculated. Each energy is a single point on 43 k-points, with a search for lower electronic states, extrapolated from a smearing of 0.15 eV. There the program solves a few k-points and interpolates to the rest, and the search's trials take a coarser mesh. The other methods are such single points on r²SCAN's deciding structures, on 43 k-points, scaled to their own volume of Au: PBEsol (510 eV, lengths × 0.9893) and RPBE (510 eV, lengths × 1.0183). Lengths, charges and moments are r²SCAN's. A route is a chain of hops that carries F on without end, at least partly along the named direction, and its migration barrier is its highest point over that defect's lowest form. A guest and its vacancy or extra atom travel together, within about half the cell's width, so routes on which they part are left out. Each activation energy counts from the lowest state in its own cell, so where the boundary binds the mover it can have a higher one than the crystal and still carry more. An activation energy adds the cost of forming that defect from the lowest state of F in the same cell, with the host's atoms taken from or given to the perfect crystal.", "known_errors": "In random cases without a gap, a second search, twice as hard and on another potential, changed the easiest direction's value by 0.03 eV on average (2% of the mean value), and by over 0.1 eV in 4 of 32, and the other direction's by 0.02 eV on average (1% of the mean value), and by over 0.1 eV in 3 of 32. In tests, mostly of metals' grain boundaries, a new search in a cell of about twice the area changed the easiest direction's value by 0.15 eV on average (8% of the mean value), and by over 0.1 eV in 7 of 12, and the other direction's by 0.13 eV on average (6% of the mean value), and by over 0.1 eV in 3 of 11. One ordered boundary or interface at 0 K isn't a real one, which is more disordered and has many routes.", "lab_check": "This sort missed its lab check, of activation energies in metals. Differences between guests in one metal were off by 0.41 eV, or 148% of their measured size. Differences between metals' self-diffusion were off by 0.50 eV, or 54% of their measured size. Most guests' measurements are of the triple product, which includes segregation, and were compared with the route's top over the guest in the perfect crystal. The median of three of our higher-energy boundaries stood for a polycrystal. Each was taken in its easiest direction, though a real polycrystal needs the harder ones too.", "clean_boundary": {"method": "r²SCAN", "crystal": "fcc", "sigma": 5, "disorientation_deg": 36.87, "energy_J_m2": 0.393, "excess_volume_A": 0.33, "work_of_separation_J_m2": 1.78, "roomiest_hole_radius_A": 2.22, "roomiest_hole_radius_in_the_bulk_A": 2.06, "repeat_in_coincidence_cells": 2, "found_by": "A search of 6,749 trials on interatomic potentials, ranked by the learned PET-MAD, varied the grains' slide, the boundary's number of atoms and its repeat, at the crystal's composition. r²SCAN relaxed the lowest candidates, and this is the lowest of those that ended soundly, or the simplest that ties with it. Another form lies within 3% of its energy."}, "doubts": ["Some of these results are doubtful; see the notes after them."], "in_the_perfect_crystal": [{"defect": "F on a site", "searched": {"PET-MAD": {"starts": 5, "forms": 1}, "r²SCAN": {"forms": 1}}, "forms": [{"form": "A", "F": {"neighbours_A": {"Au": [2.87, 2.87, 2.87, 2.87, 2.88, 2.88, 2.88, 2.89, 2.89, 2.89, 2.89, 2.89]}, "next_atom_beyond_those_A": 4.09, "Voronoi_volume_A3": 16.9, "from_the_nearest_Au_site_A": 0.01, "Bader_charge_e": -0.7}, "over_the_lowest_form_eV": {"r²SCAN": 0.0}}], "lowest_form_over_the_lowest_state_of_F_here_eV": {"r²SCAN": 0.0, "PBEsol": 0.0, "RPBE": 0.0}}, {"defect": "F in place of Au, with one Au vacancy", "searched": {"PET-MAD": {"starts": 20, "forms": 6, "paths": 17}, "r²SCAN": {"forms": 2, "paths": 1, "further_tops_looked_at": 3}}, "forms": [{"form": "A", "F": {"neighbours_A": {"Au": [2.49, 2.5, 2.51, 2.51]}, "next_atom_beyond_those_A": 3.22, "Voronoi_volume_A3": 20.4, "from_the_nearest_Au_site_A": 1.46, "Bader_charge_e": -0.69}, "emptiest_Au_site_before_it_was_emptied": {"neighbours_A": {"Au": [2.92, 2.92, 2.92, 2.92, 2.92, 2.92, 2.92, 2.92, 2.92, 2.92, 2.92, 2.92]}, "next_atom_beyond_those_A": 4.12, "Voronoi_volume_A3": 17.5}, "nearest_atom_to_that_site_now_A": 1.46, "F_to_that_A": 1.46, "over_the_lowest_form_eV": {"r²SCAN": 0.0}}, {"form": "B", "F": {"neighbours_A": {"Au": [2.86, 2.87, 2.88, 2.88, 2.88, 2.88, 2.88, 2.89, 2.89, 2.89, 2.91, 2.91]}, "next_atom_beyond_those_A": 4.08, "Voronoi_volume_A3": 17.0, "from_the_nearest_Au_site_A": 0.01, "Bader_charge_e": -0.7}, "emptiest_Au_site_before_it_was_emptied": {"neighbours_A": {"Au": [2.92, 2.92, 2.92, 2.92, 2.92, 2.92, 2.92, 2.92, 2.92, 2.92, 2.92, 2.92]}, "next_atom_beyond_those_A": 4.12, "Voronoi_volume_A3": 17.5}, "nearest_atom_to_that_site_now_A": 2.85, "F_to_that_A": 5.05, "over_the_lowest_form_eV": {"r²SCAN": 0.17}}], "lowest_form_over_the_lowest_state_of_F_here_eV": {"r²SCAN": 0.28, "PBEsol": 0.43, "RPBE": 0.1}, "main_hops": [{"hop": 1, "between_forms": ["A", "B"], "atoms_that_move_A": [["Au", 2.8], ["F", 1.45]], "F_at_the_top": {"neighbours_A": {"Au": [2.39, 2.42, 2.64, 2.83, 2.94]}, "next_atom_beyond_those_A": 3.04, "Voronoi_volume_A3": 18.6, "Bader_charge_e": -0.69}, "top_over_its_two_ends_eV": {"r²SCAN": [0.37]}}], "lowest_route_in_any_direction": {"hops_in_a_repeat": 4, "repeat_A": 2.91, "highest_hop": 1, "migration_barrier_eV": {"r²SCAN": 0.55, "PBEsol": 0.73, "RPBE": 0.51}}}, {"defect": "F as an interstitial", "searched": {"PET-MAD": {"starts": 23, "forms": 2, "paths": 8}, "r²SCAN": {"forms": 2, "paths": 2, "further_tops_looked_at": 1}}, "forms": [{"form": "A", "F": {"neighbours_A": {"Au": [2.25, 2.25, 2.25, 2.26]}, "next_atom_beyond_those_A": 3.38, "Voronoi_volume_A3": 15.1, "Bader_charge_e": -0.68}, "over_the_lowest_form_eV": {"r²SCAN": 0.0}}, {"form": "B", "F": {"neighbours_A": {"Au": [2.39, 2.39, 2.39, 2.39, 2.4, 2.4]}, "next_atom_beyond_those_A": 3.5, "Voronoi_volume_A3": 13.5, "Bader_charge_e": -0.71}, "over_the_lowest_form_eV": {"r²SCAN": 0.3}}], "lowest_form_over_the_lowest_state_of_F_here_eV": {"r²SCAN": 0.92, "PBEsol": 1.18, "RPBE": 0.86}, "main_hops": [{"hop": 1, "between_forms": ["A", "B"], "atoms_that_move_A": [["F", 1.79]], "F_at_the_top": {"neighbours_A": {"Au": [2.24, 2.24, 2.27]}, "next_atom_beyond_those_A": 2.61, "Voronoi_volume_A3": 13.7, "Bader_charge_e": -0.7}, "top_over_its_two_ends_eV": {"r²SCAN": [0.39, 0.09]}, "top_over_the_lowest_form_eV": {"r²SCAN": 0.39}}], "lowest_route_in_any_direction": {"hops_in_a_repeat": 2, "repeat_A": 2.91, "highest_hop": 1, "migration_barrier_eV": {"r²SCAN": 0.39, "PBEsol": 0.39, "RPBE": 0.35}}}], "at_the_boundary": [{"defect": "F on a site", "searched": {"PET-MAD": {"starts": 42, "forms": 25}, "r²SCAN": {"forms": 5}}, "forms": [{"form": "A", "F": {"height_A": 0.08, "neighbours_A": {"Au": [2.24, 2.55, 2.56, 2.71, 2.84, 2.85]}, "next_atom_beyond_those_A": 3.05, "Voronoi_volume_A3": 17.1, "from_the_nearest_Au_site_A": 0.64, "Bader_charge_e": -0.69}, "over_the_lowest_form_eV": {"r²SCAN": 0.0}}, {"form": "B", "F": {"height_A": 2.34, "neighbours_A": {"Au": [2.41, 2.51, 2.52, 2.73, 2.73, 2.79]}, "next_atom_beyond_those_A": 3.08, "Voronoi_volume_A3": 17.3, "from_the_nearest_Au_site_A": 1.16, "Bader_charge_e": -0.69}, "host_atoms_well_off_their_sites": 1, "over_the_lowest_form_eV": {"r²SCAN": 0.05}}], "lowest_form_over_the_lowest_state_of_F_here_eV": {"r²SCAN": 0.0, "PBEsol": 0.0, "RPBE": 0.0}}, {"defect": "F in place of Au, with one Au vacancy", "searched": {"PET-MAD": {"starts": 292, "forms": 294, "paths": 790}, "r²SCAN": {"forms": 48, "paths": 34, "further_tops_looked_at": 36}}, "forms": [{"form": "A", "F": {"height_A": 0.16, "neighbours_A": {"Au": [2.34, 2.35, 2.6, 2.68]}, "next_atom_beyond_those_A": 3.16, "Voronoi_volume_A3": 19.2, "from_the_nearest_Au_site_A": 1.28, "Bader_charge_e": -0.69}, "emptiest_Au_site_before_it_was_emptied": {"height_A": 0.74, "neighbours_A": {"Au": [2.73, 2.79, 2.79, 2.8, 2.81, 2.86, 2.86, 2.87, 3.02, 3.25]}, "next_atom_beyond_those_A": 3.45, "Voronoi_volume_A3": 18.1}, "nearest_atom_to_that_site_now_A": 1.95, "F_to_that_A": 1.95, "over_the_lowest_form_eV": {"r²SCAN": 0.0}}, {"form": "B", "F": {"height_A": 0.16, "neighbours_A": {"Au": [2.34, 2.36, 2.6, 2.69]}, "next_atom_beyond_those_A": 3.14, "Voronoi_volume_A3": 19.2, "from_the_nearest_Au_site_A": 1.16, "Bader_charge_e": -0.69}, "emptiest_Au_site_before_it_was_emptied": {"height_A": 0.21, "neighbours_A": {"Au": [2.73, 2.76, 2.78, 2.79, 2.81, 2.82, 2.82, 2.82, 3.09, 3.1]}, "next_atom_beyond_those_A": 3.82, "Voronoi_volume_A3": 17.9}, "nearest_atom_to_that_site_now_A": 1.87, "F_to_that_A": 3.28, "host_atoms_well_off_their_sites": 1, "over_the_lowest_form_eV": {"r²SCAN": 0.0}}, {"form": "C", "F": {"height_A": 0.64, "neighbours_A": {"Au": [2.5, 2.58, 2.63, 2.66]}, "next_atom_beyond_those_A": 3.09, "Voronoi_volume_A3": 21.8, "from_the_nearest_Au_site_A": 0.89, "Bader_charge_e": -0.69}, "emptiest_Au_site_before_it_was_emptied": {"height_A": 1.32, "neighbours_A": {"Au": [2.73, 2.82, 2.83, 2.83, 2.89, 2.9, 2.91, 2.91, 2.96, 2.96]}, "next_atom_beyond_those_A": 3.85, "Voronoi_volume_A3": 18.7}, "nearest_atom_to_that_site_now_A": 1.84, "F_to_that_A": 1.84, "over_the_lowest_form_eV": {"r²SCAN": 0.05}}, {"form": "D", "F": {"height_A": 0.04, "neighbours_A": {"Au": [2.23, 2.49]}, "next_atom_beyond_those_A": 2.82, "Voronoi_volume_A3": 17.6, "from_the_nearest_Au_site_A": 1.48, "Bader_charge_e": -0.69}, "emptiest_Au_site_before_it_was_emptied": {"height_A": 2.56, "neighbours_A": {"Au": [2.82, 2.88, 2.88, 2.94, 2.94, 2.94, 2.95, 2.95, 2.96, 2.97, 3.23, 3.25]}, "next_atom_beyond_those_A": 3.8, "Voronoi_volume_A3": 18.6}, "nearest_atom_to_that_site_now_A": 2.2, "F_to_that_A": 4.81, "host_atoms_well_off_their_sites": 4, "over_the_lowest_form_eV": {"r²SCAN": 0.11}}, {"form": "E", "F": {"height_A": 1.58, "neighbours_A": {"Au": [2.28, 2.33]}, "next_atom_beyond_those_A": 2.73, "Voronoi_volume_A3": 20.4, "from_the_nearest_Au_site_A": 1.29, "Bader_charge_e": -0.68}, "emptiest_Au_site_before_it_was_emptied": {"height_A": 3.26, "neighbours_A": {"Au": [2.8, 2.85, 2.87, 2.88, 2.89, 2.89, 2.9, 2.9, 2.91, 2.93, 2.99]}, "next_atom_beyond_those_A": 3.63, "Voronoi_volume_A3": 17.8}, "nearest_atom_to_that_site_now_A": 1.8, "F_to_that_A": 1.91, "host_atoms_well_off_their_sites": 3, "over_the_lowest_form_eV": {"r²SCAN": 0.11}}, {"form": "F", "F": {"height_A": 0.71, "neighbours_A": {"Au": [2.26, 2.44]}, "next_atom_beyond_those_A": 2.78, "Voronoi_volume_A3": 22.5, "from_the_nearest_Au_site_A": 1.33, "Bader_charge_e": -0.68}, "emptiest_Au_site_before_it_was_emptied": {"height_A": 1.92, "neighbours_A": {"Au": [2.77, 2.8, 2.84, 2.88, 2.89, 2.95, 2.97, 2.99, 3.04, 3.11, 3.15]}, "next_atom_beyond_those_A": 3.82, "Voronoi_volume_A3": 19.0}, "nearest_atom_to_that_site_now_A": 1.94, "F_to_that_A": 1.94, "over_the_lowest_form_eV": {"r²SCAN": 0.2}}, {"form": "G", "F": {"height_A": 1.54, "neighbours_A": {"Au": [2.29, 2.44]}, "next_atom_beyond_those_A": 2.7, "Voronoi_volume_A3": 21.4, "from_the_nearest_Au_site_A": 1.21, "Bader_charge_e": -0.68}, "emptiest_Au_site_before_it_was_emptied": {"height_A": 3.26, "neighbours_A": {"Au": [2.8, 2.85, 2.87, 2.88, 2.89, 2.89, 2.9, 2.9, 2.91, 2.93, 2.99]}, "next_atom_beyond_those_A": 3.63, "Voronoi_volume_A3": 17.8}, "nearest_atom_to_that_site_now_A": 1.91, "F_to_that_A": 1.91, "over_the_lowest_form_eV": {"r²SCAN": 0.38}}], "lowest_form_over_the_lowest_state_of_F_here_eV": {"r²SCAN": 0.25, "PBEsol": 0.28, "RPBE": 0.1}, "main_hops": [{"hop": 1, "between_forms": ["F", "one that isn't listed"], "atoms_that_move_A": [["Au", 1.34], ["F", 1.34]], "F_at_the_top": {"height_A": 0.87, "neighbours_A": {"Au": [2.22, 2.44]}, "next_atom_beyond_those_A": 2.72, "Voronoi_volume_A3": 19.0, "Bader_charge_e": -0.68}, "top_over_the_lowest_form_eV": {"r²SCAN": 0.37}}, {"hop": 2, "between_forms": ["one that isn't listed", "one that isn't listed"], "atoms_that_move_A": [["Au", 2.0], ["F", 1.29], ["Au", 1.25], ["Au", 1.11]], "F_at_the_top": {"height_A": 1.69, "neighbours_A": {"Au": [2.26, 2.39]}, "next_atom_beyond_those_A": 3.01, "Voronoi_volume_A3": 20.6, "Bader_charge_e": -0.69}, "top_over_the_lowest_form_eV": {"r²SCAN": 0.39}}, {"hop": 3, "between_forms": ["D", "F"], "atoms_that_move_A": [["Au", 2.93], ["Au", 1.57], ["F", 1.44], ["Au", 0.9], ["Au", 0.83]], "F_at_the_top": {"neighbours_A": {"Au": [2.38, 2.38, 2.41]}, "next_atom_beyond_those_A": 2.73, "Voronoi_volume_A3": 18.7, "Bader_charge_e": -0.68}, "top_over_its_two_ends_eV": {"r²SCAN": [0.32, 0.22]}, "top_over_the_lowest_form_eV": {"r²SCAN": 0.42}}, {"hop": 4, "between_forms": ["one that isn't listed", "one that isn't listed"], "atoms_that_move_A": [["Au", 3.15], ["F", 0.93], ["Au", 0.81]], "F_at_the_top": {"height_A": 0.1, "neighbours_A": {"Au": [2.26, 2.31]}, "next_atom_beyond_those_A": 2.71, "Voronoi_volume_A3": 18.4, "Bader_charge_e": -0.68}, "top": "A saddle that converged only to 0.09 eV/Å.", "top_over_the_lowest_form_eV": {"r²SCAN": 0.44}}, {"hop": 5, "between_forms": ["one that isn't listed", "one that isn't listed"], "atoms_that_move_A": [["F", 2.95], ["Au", 2.27]], "F_at_the_top": {"height_A": 0.14, "neighbours_A": {"Au": [2.37, 2.46, 2.48, 2.67, 2.7]}, "next_atom_beyond_those_A": 3.06, "Voronoi_volume_A3": 16.8, "Bader_charge_e": -0.69}, "top_over_the_lowest_form_eV": {"r²SCAN": 0.46}}, {"hop": 6, "between_forms": ["one that isn't listed", "C"], "atoms_that_move_A": [["Au", 2.1], ["F", 1.61]], "F_at_the_top": {"height_A": 0.76, "neighbours_A": {"Au": [2.41, 2.44]}, "next_atom_beyond_those_A": 2.97, "Voronoi_volume_A3": 19.8, "Bader_charge_e": -0.69}, "top_over_the_lowest_form_eV": {"r²SCAN": 0.48}}, {"hop": 7, "between_forms": ["one that isn't listed", "one that isn't listed"], "atoms_that_move_A": [["Au", 2.38], ["Au", 1.84], ["F", 1.67], ["Au", 1.3]], "F_at_the_top": {"height_A": 1.13, "neighbours_A": {"Au": [2.38, 2.45, 2.55, 2.74, 2.84, 2.87, 2.91]}, "next_atom_beyond_those_A": 3.29, "Voronoi_volume_A3": 17.2, "Bader_charge_e": -0.69}}, {"hop": 8, "between_forms": ["E", "G"], "atoms_that_move_A": [["Au", 1.81], ["Au", 1.55], ["F", 1.41], ["Au", 1.36]], "F_at_the_top": {"height_A": 1.27, "neighbours_A": {"Au": [2.27, 2.45, 2.64]}, "next_atom_beyond_those_A": 2.92, "Voronoi_volume_A3": 18.9, "Bader_charge_e": -0.69}, "top_over_its_two_ends_eV": {"r²SCAN": [0.44, 0.17]}}], "lowest_route_along_[001]": {"highest_hop": 4, "migration_barrier_eV": {"r²SCAN": 0.44, "PBEsol": 0.54, "RPBE": 0.41}}, "lowest_route_along_[1-30]": {"highest_hop": 8}}, {"defect": "F as an interstitial", "searched": {"PET-MAD": {"starts": 171, "forms": 115, "paths": 1130}, "r²SCAN": {"forms": 35, "paths": 20, "further_tops_looked_at": 89}}, "forms": [{"form": "A", "F": {"height_A": 4.03, "neighbours_A": {"Au": [2.25, 2.45, 2.57, 2.58, 2.75, 2.8, 2.81]}, "next_atom_beyond_those_A": 3.11, "Voronoi_volume_A3": 15.4, "Bader_charge_e": -0.69}, "host_atoms_well_off_their_sites": 4, "over_the_lowest_form_eV": {"r²SCAN": 0.0}}, {"form": "B", "F": {"height_A": 3.3, "neighbours_A": {"Au": [2.26, 2.43, 2.58, 2.58, 2.78, 2.78, 2.79]}, "next_atom_beyond_those_A": 3.08, "Voronoi_volume_A3": 15.4, "Bader_charge_e": -0.69}, "host_atoms_well_off_their_sites": 1, "over_the_lowest_form_eV": {"r²SCAN": 0.01}}, {"form": "C", "F": {"height_A": 0.41, "neighbours_A": {"Au": [2.26, 2.29, 2.41, 2.43]}, "next_atom_beyond_those_A": 2.95, "Voronoi_volume_A3": 16.4, "Bader_charge_e": -0.69}, "host_atoms_well_off_their_sites": 1, "over_the_lowest_form_eV": {"r²SCAN": 0.03}}, {"form": "D", "F": {"height_A": 0.88, "neighbours_A": {"Au": [2.24, 2.36, 2.37]}, "next_atom_beyond_those_A": 2.77, "Voronoi_volume_A3": 17.3, "Bader_charge_e": -0.68}, "host_atoms_well_off_their_sites": 2, "over_the_lowest_form_eV": {"r²SCAN": 0.04}}, {"form": "E", "F": {"height_A": 0.4, "neighbours_A": {"Au": [2.26, 2.28, 2.41, 2.45]}, "next_atom_beyond_those_A": 2.91, "Voronoi_volume_A3": 16.4, "Bader_charge_e": -0.69}, "host_atoms_well_off_their_sites": 2, "over_the_lowest_form_eV": {"r²SCAN": 0.04}}, {"form": "F", "F": {"height_A": 0.1, "neighbours_A": {"Au": [2.26, 2.33, 2.39, 2.54]}, "next_atom_beyond_those_A": 2.85, "Voronoi_volume_A3": 15.8, "Bader_charge_e": -0.69}, "host_atoms_well_off_their_sites": 1, "over_the_lowest_form_eV": {"r²SCAN": 0.05}}, {"form": "G", "F": {"height_A": 0.07, "neighbours_A": {"Au": [2.27, 2.32, 2.4, 2.55, 2.85, 2.9, 2.95]}, "next_atom_beyond_those_A": 3.39, "Voronoi_volume_A3": 15.7, "Bader_charge_e": -0.69}, "host_atoms_well_off_their_sites": 1, "over_the_lowest_form_eV": {"r²SCAN": 0.05}}, {"form": "H", "F": {"height_A": 3.39, "neighbours_A": {"Au": [2.25, 2.31, 2.4, 2.58, 2.76]}, "next_atom_beyond_those_A": 2.97, "Voronoi_volume_A3": 15.8, "Bader_charge_e": -0.69}, "host_atoms_well_off_their_sites": 8, "over_the_lowest_form_eV": {"r²SCAN": 0.06}}, {"form": "I", "F": {"height_A": 0.19, "neighbours_A": {"Au": [2.23, 2.58, 2.59, 2.6, 2.63, 2.69, 2.79]}, "next_atom_beyond_those_A": 3.29, "Voronoi_volume_A3": 16.0, "Bader_charge_e": -0.68}, "host_atoms_well_off_their_sites": 2, "over_the_lowest_form_eV": {"r²SCAN": 0.06}}, {"form": "J", "F": {"height_A": 0.35, "neighbours_A": {"Au": [2.26, 2.32, 2.43, 2.47]}, "next_atom_beyond_those_A": 2.91, "Voronoi_volume_A3": 15.9, "Bader_charge_e": -0.69}, "over_the_lowest_form_eV": {"r²SCAN": 0.06}}, {"form": "K", "F": {"height_A": 1.59, "neighbours_A": {"Au": [2.17, 2.45, 2.5, 2.51, 2.72, 2.87]}, "next_atom_beyond_those_A": 3.15, "Voronoi_volume_A3": 15.9, "Bader_charge_e": -0.68}, "host_atoms_well_off_their_sites": 6, "over_the_lowest_form_eV": {"r²SCAN": 0.12}}, {"form": "L", "F": {"height_A": 1.88, "neighbours_A": {"Au": [2.21, 2.35, 2.45, 2.47]}, "next_atom_beyond_those_A": 2.93, "Voronoi_volume_A3": 15.6, "Bader_charge_e": -0.68}, "host_atoms_well_off_their_sites": 3, "over_the_lowest_form_eV": {"r²SCAN": 0.12}}, {"form": "M", "F": {"height_A": 2.17, "neighbours_A": {"Au": [2.23, 2.35, 2.44, 2.46]}, "next_atom_beyond_those_A": 2.82, "Voronoi_volume_A3": 15.5, "Bader_charge_e": -0.68}, "host_atoms_well_off_their_sites": 6, "over_the_lowest_form_eV": {"r²SCAN": 0.14}}, {"form": "N", "F": {"height_A": 1.58, "neighbours_A": {"Au": [2.36, 2.38, 2.44, 2.45]}, "next_atom_beyond_those_A": 2.75, "Voronoi_volume_A3": 15.7, "Bader_charge_e": -0.69}, "host_atoms_well_off_their_sites": 3, "over_the_lowest_form_eV": {"r²SCAN": 0.15}}, {"form": "O", "F": {"height_A": 1.5, "neighbours_A": {"Au": [2.26, 2.36, 2.49, 2.56, 2.59]}, "next_atom_beyond_those_A": 3.1, "Voronoi_volume_A3": 16.0, "Bader_charge_e": -0.69}, "host_atoms_well_off_their_sites": 7, "over_the_lowest_form_eV": {"r²SCAN": 0.19}}, {"form": "P", "F": {"height_A": 2.66, "neighbours_A": {"Au": [2.25, 2.4, 2.47, 2.58]}, "next_atom_beyond_those_A": 2.87, "Voronoi_volume_A3": 15.6, "Bader_charge_e": -0.69}, "host_atoms_well_off_their_sites": 3, "over_the_lowest_form_eV": {"r²SCAN": 0.2}}, {"form": "Q", "F": {"height_A": 2.48, "neighbours_A": {"Au": [2.23, 2.52, 2.57, 2.58, 2.72, 2.78, 2.79, 2.91]}, "next_atom_beyond_those_A": 2.97, "Voronoi_volume_A3": 14.5, "Bader_charge_e": -0.69}, "host_atoms_well_off_their_sites": 6, "over_the_lowest_form_eV": {"r²SCAN": 0.2}}], "lowest_form_over_the_lowest_state_of_F_here_eV": {"r²SCAN": 0.3, "PBEsol": 0.41, "RPBE": 0.31}, "main_hops": [{"hop": 1, "between_forms": ["E", "C"], "atoms_that_move_A": [["F", 1.93], ["Au", 1.08], ["Au", 1.03]], "F_at_the_top": {"height_A": 0.77, "neighbours_A": {"Au": [2.33, 2.45, 2.45, 2.54, 2.57, 2.59]}, "next_atom_beyond_those_A": 3.17, "Voronoi_volume_A3": 15.2, "Bader_charge_e": -0.69}, "top_over_its_two_ends_eV": {"r²SCAN": [0.04, 0.04]}, "top_over_the_lowest_form_eV": {"r²SCAN": 0.07}}, {"hop": 2, "between_forms": ["G", "F"], "atoms_that_move_A": [["F", 2.97]], "F_at_the_top": {"height_A": 0.57, "neighbours_A": {"Au": [2.25, 2.38, 2.48, 2.52]}, "next_atom_beyond_those_A": 2.93, "Voronoi_volume_A3": 15.8, "Bader_charge_e": -0.69}, "top_over_its_two_ends_eV": {"r²SCAN": [0.03, 0.03]}, "top_over_the_lowest_form_eV": {"r²SCAN": 0.08}}, {"hop": 3, "between_forms": ["I", "F"], "atoms_that_move_A": [["Au", 1.55], ["Au", 0.94]], "Au_at_the_top": {"height_A": 0.32, "neighbours_A": {"F": [2.43], "Au": [2.71, 2.75, 2.77, 2.77, 2.82, 2.85, 3.11]}, "next_atom_beyond_those_A": 3.26, "Voronoi_volume_A3": 17.8, "Bader_charge_e": 0.08}, "top_over_its_two_ends_eV": {"r²SCAN": [0.05, 0.05]}, "top_over_the_lowest_form_eV": {"r²SCAN": 0.1}}, {"hop": 4, "between_forms": ["J", "G"], "atoms_that_move_A": [["F", 1.71]], "F_at_the_top": {"height_A": 0.01, "neighbours_A": {"Au": [2.33, 2.34, 2.37, 2.56, 2.8, 2.84, 2.93, 2.95]}, "next_atom_beyond_those_A": 3.31, "Voronoi_volume_A3": 15.2, "Bader_charge_e": -0.68}, "top_over_its_two_ends_eV": {"r²SCAN": [0.04, 0.06]}, "top_over_the_lowest_form_eV": {"r²SCAN": 0.11}}, {"hop": 5, "between_forms": ["M", "P"], "atoms_that_move_A": [["Au", 1.63], ["Au", 1.45], ["Au", 1.12], ["Au", 0.95], ["Au", 0.85], ["F", 0.84]], "F_at_the_top": {"height_A": 2.74, "neighbours_A": {"Au": [2.35, 2.35, 2.47, 2.54, 2.67, 2.68, 2.92]}, "next_atom_beyond_those_A": 3.14, "Voronoi_volume_A3": 15.1, "Bader_charge_e": -0.69}, "top_over_its_two_ends_eV": {"r²SCAN": [0.12, 0.06]}, "top_over_the_lowest_form_eV": {"r²SCAN": 0.26}}, {"hop": 6, "between_forms": ["O", "L"], "atoms_that_move_A": [["Au", 1.5], ["Au", 1.11], ["Au", 0.89]], "Au_at_the_top": {"height_A": 1.34, "neighbours_A": {"Au": [2.73, 2.74, 2.82, 2.83, 2.95, 2.95, 3.18, 3.19, 3.34, 3.35], "F": [3.1]}, "next_atom_beyond_those_A": 3.46, "Voronoi_volume_A3": 19.7, "Bader_charge_e": 0.03}, "top_over_its_two_ends_eV": {"r²SCAN": [0.12, 0.19]}, "top_over_the_lowest_form_eV": {"r²SCAN": 0.31}}, {"hop": 7, "between_forms": ["K", "Q"], "atoms_that_move_A": [["F", 3.47]], "F_at_the_top": {"height_A": 2.33, "neighbours_A": {"Au": [2.39, 2.43, 2.43, 2.51, 2.53, 2.61]}, "next_atom_beyond_those_A": 3.11, "Voronoi_volume_A3": 14.6, "Bader_charge_e": -0.69}, "top_over_its_two_ends_eV": {"r²SCAN": [0.21, 0.13]}, "top_over_the_lowest_form_eV": {"r²SCAN": 0.33}}, {"hop": 8, "between_forms": ["N", "D"], "atoms_that_move_A": [["F", 2.73], ["Au", 1.49], ["Au", 1.39], ["Au", 1.28]], "F_at_the_top": {"height_A": 1.58, "neighbours_A": {"Au": [2.29, 2.41, 2.45, 2.55, 2.75, 2.83, 2.85, 2.87]}, "next_atom_beyond_those_A": 3.13, "Voronoi_volume_A3": 14.6, "Bader_charge_e": -0.69}, "top_over_its_two_ends_eV": {"r²SCAN": [0.18, 0.29]}, "top_over_the_lowest_form_eV": {"r²SCAN": 0.33}}], "lowest_route_along_[001]": {"hops_in_a_repeat": 6, "repeat_A": {"[001]": 8.25, "[1-30]": 0.0}, "highest_hop": 4, "migration_barrier_eV": {"r²SCAN": 0.11, "PBEsol": 0.11, "RPBE": 0.11}}, "lowest_route_along_[1-30]": {"highest_hop": 8, "migration_barrier_eV": {"r²SCAN": 0.33, "PBEsol": 0.34, "RPBE": 0.29}}}], "result": {"in the perfect crystal": {"carried_in_r²SCAN_by": "F in place of Au, with one Au vacancy", "activation_energy_eV": {"r²SCAN": 0.83, "PBEsol": 1.16, "RPBE": 0.61}}, "along [001]": {"carried_in_r²SCAN_by": "F as an interstitial", "activation_energy_eV": {"r²SCAN": 0.41, "PBEsol": 0.52, "RPBE": 0.42}}, "along [1-30]": {"carried_in_r²SCAN_by": "F as an interstitial", "activation_energy_eV": {"r²SCAN": 0.63, "PBEsol": 0.74, "RPBE": 0.6}}, "segregation_energy_eV_negative_if_bound": {"r²SCAN": -0.25, "PBEsol": -0.38, "RPBE": -0.25}, "easiest_top_over_the_lowest_state_in_the_perfect_crystal_eV": {"r²SCAN": 0.16, "PBEsol": 0.14, "RPBE": 0.17}, "easiest_direction_less_the_perfect_crystal_eV": {"r²SCAN": -0.42, "PBEsol": -0.64, "RPBE": -0.19}, "agreement": "The methods agree on the sign. In r²SCAN, PBEsol and RPBE the activation energy is lower along the boundary. They span 0.45 eV, or 70% of the largest.", "with_the_segregation_energy_counted": {"about": "That difference plus the segregation energy is the change in the activation energy of the flux of F, while it's dilute and in equilibrium with the perfect crystal. A strongly bound one soon fills its sites, and then gains less.", "easiest_direction_less_the_perfect_crystal_eV": {"r²SCAN": -0.67, "PBEsol": -1.02, "RPBE": -0.44}, "agreement": "The methods agree on the sign. In r²SCAN, PBEsol and RPBE that flux has a lower activation energy along the boundary. They span 0.58 eV, or 57% of the largest."}, "log10_rates": {"about": "The common logarithm of (kT/h) exp(−E/kT), per second, with that activation energy as E. The prefactor is assumed, and entropies and correlation are left out, so it may be off by a few powers of ten.", "at_100_C": {"easiest direction": {"r²SCAN": 7.4, "PBEsol": 5.9, "RPBE": 7.2, "spread": 1.5}, "perfect crystal": {"r²SCAN": 1.7, "PBEsol": -2.8, "RPBE": 4.7, "spread": 7.5}}, "at_400_C": {"easiest direction": {"r²SCAN": 10.1, "PBEsol": 9.3, "RPBE": 10.0, "spread": 0.8}, "perfect crystal": {"r²SCAN": 6.9, "PBEsol": 4.5, "RPBE": 8.6, "spread": 4.1}}}}, "structures": {"of": "F as an interstitial, at the boundary, relaxed in r²SCAN", "cell_A": [[4.1245, 6.5214, 0.0], [-4.1245, 6.5214, 0.0], [0.0, 0.0, 24.7819]], "boundary_at_z_A": 12.39, "symbols": "Au Au Au Au Au Au Au Au Au Au Au Au Au Au Au Au Au Au Au Au Au Au Au Au Au Au Au Au Au Au Au Au Au Au Au Au Au Au Au Au Au Au Au Au Au Au Au Au Au Au Au Au Au Au Au Au Au Au Au Au Au Au Au Au Au Au Au Au Au Au Au Au Au Au F", "lowest_form_A": [[1.03, 4.71, 0.21], [-3.1, 6.75, 0.44], [-1.19, 8.83, 0.66], [-0.87, 2.31, 0.67], [1.03, 7.2, 1.32], [3.19, 5.26, 1.93], [-1.13, 5.27, 1.93], [3.11, 7.11, 22.86], [-1.05, 7.11, 22.86], [1.03, 2.49, 23.34], [1.03, 8.75, 23.65], [-0.49, 11.14, 24.03], [-1.59, 4.63, 24.04], [1.03, 9.79, 2.42], [1.03, 3.18, 2.58], [-1.03, 7.8, 3.25], [3.09, 7.8, 3.25], [-3.1, 5.87, 3.79], [1.03, 5.82, 3.84], [-1.05, 3.87, 4.48], [-1.02, 10.39, 4.48], [1.03, 8.49, 5.19], [1.02, 1.89, 5.14], [-1.01, 6.49, 5.79], [3.06, 6.49, 5.79], [1.03, 4.5, 6.4], [1.02, 11.13, 6.32], [-0.98, 2.5, 7.11], [-1.1, 9.02, 7.11], [-3.1, 7.09, 7.81], [1.02, 7.09, 7.76], [3.06, 5.13, 8.31], [-1.02, 5.13, 8.3], [1.02, 3.28, 9.0], [1.01, 9.36, 10.57], [2.97, 7.55, 9.72], [-0.93, 7.54, 9.72], [-3.11, 5.68, 10.3], [1.02, 6.58, 11.56], [-1.38, 10.97, 11.0], [-0.71, 4.44, 11.0], [1.02, 1.76, 11.26], [2.81, 8.6, 12.56], [-0.77, 8.6, 12.57], [3.02, 5.97, 13.62], [1.02, 3.96, 13.16], [1.02, 10.88, 12.91], [-0.97, 5.97, 13.62], [-3.1, 7.81, 14.18], [1.02, 7.83, 14.52], [-1.06, 3.35, 15.04], [-1.02, 9.87, 15.04], [1.02, 5.25, 15.71], [-3.1, 5.3, 15.58], [3.14, 7.23, 16.29], [-1.09, 7.24, 16.29], [1.02, 9.2, 16.97], [1.02, 2.65, 16.95], [-1.04, 4.62, 17.61], [-1.04, 11.15, 17.61], [1.03, 6.6, 18.24], [-3.1, 6.55, 18.24], [-1.03, 8.53, 18.91], [-1.04, 2.01, 18.91], [1.03, 10.44, 19.52], [1.02, 3.96, 19.58], [3.02, 5.91, 20.17], [-0.97, 5.91, 20.18], [-3.1, 7.91, 20.77], [1.03, 7.86, 20.92], [-1.0, 9.8, 21.57], [-1.07, 3.28, 21.58], [-3.1, 5.35, 21.89], [1.03, 5.24, 22.24], [1.02, 9.78, 8.36]], "top_of_the_easiest_route_A": [[1.03, 4.71, 0.21], [-3.1, 6.75, 0.44], [-1.19, 8.83, 0.66], [-0.87, 2.31, 0.67], [1.03, 7.2, 1.32], [3.19, 5.26, 1.93], [-1.13, 5.27, 1.93], [3.11, 7.11, 22.86], [-1.05, 7.11, 22.86], [1.03, 2.49, 23.34], [1.03, 8.75, 23.65], [-0.49, 11.14, 24.03], [-1.59, 4.63, 24.04], [1.03, 9.78, 2.41], [1.03, 3.19, 2.58], [-1.05, 7.78, 3.24], [3.1, 7.78, 3.25], [-3.1, 5.83, 3.84], [1.03, 5.81, 3.85], [-1.07, 3.86, 4.45], [-1.01, 10.38, 4.48], [1.0, 8.43, 5.14], [1.03, 1.9, 5.12], [-1.03, 6.42, 5.78], [3.07, 6.44, 5.8], [1.02, 4.47, 6.43], [1.02, 11.0, 6.47], [-1.07, 2.55, 7.02], [-1.02, 9.05, 7.11], [-3.07, 7.14, 7.63], [0.95, 7.09, 7.74], [3.03, 5.08, 8.35], [-0.99, 5.08, 8.36], [1.06, 3.14, 9.11], [0.98, 9.63, 9.18], [3.05, 7.67, 9.45], [-1.04, 7.76, 9.82], [-3.08, 5.82, 10.07], [0.9, 5.77, 10.42], [-0.98, 10.7, 11.05], [-1.1, 3.89, 11.0], [0.58, 1.73, 11.57], [1.82, 7.93, 11.84], [-0.93, 8.4, 12.54], [3.09, 6.01, 13.54], [1.06, 4.12, 12.92], [1.07, 10.35, 13.08], [-0.8, 5.96, 13.86], [-3.13, 7.99, 14.35], [1.13, 7.93, 14.5], [-0.97, 3.38, 14.95], [-1.03, 9.92, 14.97], [1.13, 5.32, 15.68], [-3.08, 5.34, 15.58], [3.17, 7.28, 16.3], [-1.05, 7.32, 16.34], [1.06, 9.26, 16.95], [1.05, 2.73, 16.97], [-1.01, 4.68, 17.58], [-1.01, 11.18, 17.59], [1.06, 6.64, 18.24], [-3.08, 6.59, 18.25], [-1.0, 8.57, 18.93], [-1.02, 2.05, 18.91], [1.05, 10.48, 19.5], [1.04, 4.0, 19.57], [3.04, 5.94, 20.17], [-0.96, 5.94, 20.18], [-3.09, 7.93, 20.77], [1.04, 7.88, 20.92], [-0.99, 9.81, 21.57], [-1.06, 3.3, 21.57], [-3.09, 5.36, 21.89], [1.04, 5.24, 22.24], [1.51, 12.54, 12.38]]}, "notes_on_the_results": {"doubts": ["For F in place of Au, with one Au vacancy, at the boundary: at its highest point along [001] the two sides have sheared by 0.5 Å, which one defect couldn't do to a wide boundary, so that barrier may depend on the cell's width.", "For F in place of Au, with one Au vacancy, at the boundary: its highest hop along [1-30] moves 4 atoms at once, by 6.1 Å in all, in a cell only 7.7 Å wide, so its barrier may depend on that width.", "For F as an interstitial, at the boundary: its highest hop along [1-30] moves 4 atoms at once, by 6.9 Å in all, in a cell only 7.7 Å wide, so its barrier may depend on that width."]}, "run_times": ["search for forms and paths on the learned potential PET-MAD, 34 runs (73 to 109 atoms): 2 to 380 s each on 8 vCPUs (AMD EPYC, Intel Xeon).", "search for forms and paths on the learned potential PET-MAD, 2 runs (73 to 75 atoms): 1,928 to 2,545 s each on 16 vCPUs (AMD EPYC, Intel Xeon).", "force constants on the learned potential PET-MAD, from which DFT's optimiser starts, 42 runs (73 to 75 atoms): 28 to 158 s each on 8 vCPUs (AMD EPYC, Intel Xeon).", "r²SCAN relaxations of forms, paths and saddles in the DFT code, 51 runs (73 to 75 atoms): 11 to 210 s each on one H100.", "r²SCAN single point, with a search for lower electronic states, in the DFT code, 43 runs (73 to 75 atoms): 919 to 1,594 s each on 8 vCPUs (AMD EPYC 9755).", "PBEsol stresses of the perfect crystal, for its lattice, in the DFT code (1 atoms): 5 s on 16 vCPUs (AMD EPYC).", "PBEsol single point, with a search for lower electronic states, in the DFT code, 15 runs (73 to 75 atoms): 512 to 742 s each on 8 vCPUs (AMD EPYC 9755, Intel Xeon).", "RPBE stresses of the perfect crystal, for its lattice, in the DFT code (1 atoms): 8 s on 16 vCPUs (AMD EPYC).", "RPBE single point, with a search for lower electronic states, in the DFT code, 15 runs (73 to 75 atoms): 588 to 845 s each on 8 vCPUs (AMD EPYC 9755, Intel Xeon).", "r²SCAN relaxations of forms, paths and saddles in the DFT code, 9 runs (107 to 109 atoms): 181 to 1,496 s each on 16 vCPUs (AMD EPYC 9755, Intel Xeon 6975P-C, Intel Xeon Platinum 8259CL).", "r²SCAN single point, with a search for lower electronic states, in the DFT code, 8 runs (107 to 109 atoms): 45 to 55 s each on one H100.", "PBEsol single point, with a search for lower electronic states, in the DFT code, 5 runs (107 to 109 atoms): 24 to 41 s each on one H100.", "RPBE single point, with a search for lower electronic states, in the DFT code, 5 runs (107 to 109 atoms): 15 to 16 s each on one H100.", "PBEsol single point, with a search for lower electronic states, in the DFT code (108 atoms): 164 s on 16 vCPUs (Intel Xeon 6975P-C).", "RPBE single point, with a search for lower electronic states, in the DFT code (108 atoms): 432 s on 16 vCPUs (Intel Xeon Platinum 8124M)."]}